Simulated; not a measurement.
{"formula": "Cs2RbTiBr6", "space_group": "Pmmn", "property": "refractive index and optical absorption", "method": {"name": "r²SCAN+U+rVV10 by independent particles, moved to HSE06's gap, without excitons, local fields, phonons or spin–orbit coupling", "program": "dft", "known_error": "We have no test on magnets, and in our tests on 54 other crystals with direct gaps over 1.2 eV, it missed the refractive index measured below the gap by 3% on average."}, "notes": ["In a magnet one shift for all transitions is crude, and those within an ion's own shell, which colour many such crystals, are missing.", "The onsets share the error of HSE06's gap. In our tests on 44 magnetic insulators of 3d metals, HSE06 missed the measured gap, mostly an edge of absorption, by 0.7 eV on average, and was usually too wide.", "The remaining notes are on the crystal's structure and ground state.", "In our tests on five chlorides and bromides, the gap in r²SCAN with a U was up to 1.5 eV too narrow.", "r²SCAN+U+rVV10 can choose the wrong magnetic order, or give one to a crystal that really has none.", "A U can give moments to a compound with one d electron that really has none, as it does the metal SrVO₃, and VO₂, whose ions really pair."], "caution": "Some of these results are doubtful; see the notes after them.", "values": {"refractive_index_at_long_wavelengths": 1.74, "electronic_permittivity": 3.03, "refractive_index_at_589_nm": 1.78, "refractive_index_at_589_nm_by_polarisation": {"along a": 1.8, "along b": 1.77, "along c": 1.78}, "birefringence_at_long_wavelengths": 0.021, "birefringence_at_589_nm": 0.026, "abbe_number": null, "onset_of_direct_absorption_at_1_per_μm_eV": 2.86, "onset_above_band_gap_eV": 0.31, "onset_of_direct_absorption_at_10_per_μm_eV": 4.25, "direct_absorption_at_589_nm_per_μm": 0, "efficiency_of_an_ideal_solar_cell_0.5_μm_thick_by_direct_absorption_percent": 1.2}, "structure": {"origin_choice": 2, "cell": {"a": 7.764, "b": 11.507, "c": 8.637}, "sites": [["Cs", "4e", 0.25, 0.0175, 0.2113], ["Rb", "2a", 0.25, 0.25, 0.7109], ["Ti", "2b", 0.25, 0.75, 0.7841], ["Br", "4e", 0.25, 0.5236, 0.7859], ["Br", "4f", 0.5148, 0.25, 0.4259], ["Br", "4f", 0.5181, 0.25, 0.9996]], "relaxed_in": "r²SCAN+U+rVV10 (U = 1.4 eV on Ti)", "starting_structure": "a calculated one from the Alexandria database"}, "ground_state": {"method": "r²SCAN+U+rVV10", "program": "dft", "energy_above_hull_meV_per_atom": 37, "magnetic_order": "ferromagnetic", "kind_of_order_is_decided_in_this_method": false}, "notes_on_the_results": {"notes": ["Every transition is moved up by 0.92 eV, which makes the least direct gap 2.55 eV, as in HSE06. That is also its band gap.", "The transition across r²SCAN+U+rVV10's least direct gap, at Γ, is forbidden or nearly so: its Kane energy 2|p|²/m is under 0.01 eV. The first transition at that point whose mean Kane energy is 1 eV or more lies 2.11 eV higher.", "Direct absorption that is under 1 per μm, but can still matter in a thick piece, begins at the least direct gap of 2.55 eV.", "Some polarisation reaches 1 per μm at 2.84 eV, but from 2.93 to 3.90 eV none does, and only at 4.06 eV do they all. By axis, it is first reached at 3.91 eV along a, 2.84 eV along b and 2.88 eV along c. In between, the strongest absorption falls back to 0.00 per μm, at 3.16 eV.", "Up to 10 eV, the mean ε₂, smoothed by 0.1 eV, has 5 peaks, of which the lowest in energy and the most prominent are 1.2 at 4.7 eV, 1.6 at 5.2 eV, 2.1 at 6.0 eV and 3.0 at 8.2 eV.", "The mean index rises by 0.0365 from 656 to 486 nm, for an Abbe number of 21.5, which doesn't count, since the crystal absorbs at or near those wavelengths.", "Sunlight (AM1.5G) offers 5.6 mA/cm² above the band gap of 2.55 eV, of which a film 500 nm thick on a mirror, with no reflection at its front, absorbs 0.6. With only the radiative loss of a perfect absorber with that gap, a film's efficiency would be 1.2%.", "A weaker band lies below the main absorption, and the onset at 1 per μm may be either's.", "The remaining notes are on the crystal's structure and ground state.", "The magnetic order is undecided, since the lowest states are too close to rank with confidence. The spins lie 7.8 Å or more apart and hardly couple, so they would be paramagnetic at all but the lowest temperatures.", "The gap depends on the order: in r²SCAN+U+rVV10 and on the same k-points, another state, with opposed spins and no net moment, has a gap that is 0.11 eV wider."]}, "run_times": {"this_property": ["HSE06 single point with band energies (20 atoms, 12 k-points, bands at 6 k-points, spin-polarised): 26 s on 32 vCPUs (AMD EPYC).", "r²SCAN+U+rVV10 single point with independent-particle optics (20 atoms, 72 k-points, 36-point k-mesh for the optics, 221 bands, k·p interpolation between the k-points, spin-polarised): 55 s on 16 vCPUs (AMD EPYC).", "r²SCAN+U+rVV10 single point with independent-particle optics (20 atoms, 72 k-points, 1 k-point for the optics, 53 empty bands, spin-polarised): 41 s on 16 vCPUs (AMD EPYC).", "Together these used 39 vCPU-minutes."]}}